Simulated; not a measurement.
{"film": "hydrogenated amorphous silicon carbonitride (SiCN:H) with 39% H", "guest": "Fe", "method": "Plane-wave PAW DFT in our DFT code, at Γ, in fixed periodic cells with one added atom of the guest. Many starts were proposed by a learned potential, and r²SCAN found every structure here, with a cutoff of 330 eV, coarse grids and a held total spin. Energies are single points at those structures, with a free spin and the program's search for lower electronic states, in r²SCAN, r²SCAN+rVV10 and PBEsol at 570 eV, and in HSE06 and DD-PBE0 at 510 eV. (The cutoffs are smooth, and the program's warnings quote their upper ends, 10% higher.) Another method may prefer another site, spin or path than r²SCAN's. DD-PBE0 is PBE0 with 1/ε∞ of exact exchange, here 0.3. A full shell with a wide gap was tested for a magnetic state only in r²SCAN. There is no spin–orbit coupling, and no thermal or zero-point term. A cell's highest filled and lowest empty Kohn–Sham levels are given where they lie at the guest, shifted for its images, which can put them outside the gap.", "cells": "The film is modelled by 5 periodic cells, with no surface, which were chosen from 12 for a low energy and a wide gap. Each was built from chosen groups, with no dangling bond, by Wooten, Winer and Weaire's bond switching on our own rough springs, at a chosen 1.9 g/cm³, so its chemistry is assumed, and a deposited film has more defects. The learned potential PET-MAD-S 1.6 then relaxed each, with or without a brief anneal, and kept whichever of 50 or more local disturbances lowered it, and r²SCAN+rVV10 relaxed it to zero stress. This record uses 4 of them.", "check_against_measurements": "We found no measured energy of solution or charge level to check these against. Ten ions' bonds in silica, two silicate glasses and As₂Se₃ were a mean of 3.7% from those in X-ray absorption, and mostly too long, which missed our mark of 3%. The measured ions have compensating charges nearby, which these lack, and six are in a glass of another composition.", "known_errors": "Cells scatter by a median 0.14 eV, and in 10 trials another seed's first search moved the stablest energy by a mean of 0.15 eV (each about 6% of a typical one), and at worst by 0.65 eV. In cells four times as large, 9 energies at charge +1 moved by a mean of 0.02 eV (about 1%), 16 at +2 by 0.10 eV (2%), and 10 at higher charges by 0.25 eV (5%), and at worst by 0.53 eV. About a tenth of charged sites have a potential that is centred away from the guest, and can be further off. VASP's r²SCAN, at the same structures, differed from 21 energies of solution by a mean of 0.04 eV (1.5%). A search twice as hard found a site over 0.1 eV lower for 16 of 81 charges, and ended that much higher for 3. Real films have rarer and deeper sites, and other defects, than a few small cells do, and their density may differ.", "film_alone": {"atoms_in_a_cell": {"Si": 36, "N": 22, "C": 28, "H": 54}, "density_g_per_cm3": 1.89, "r²SCAN_permittivity_at_Γ_as_a_median_of_three_cells": {"static": 4.92, "optical": 3.31}, "gap_at_Γ_eV": {"r²SCAN": 4.04, "r²SCAN+rVV10": 3.95, "PBEsol": 3.52, "HSE06": 4.76, "DD-PBE0": 5.89}}, "definitions": "An energy of solution is that of moving one atom from its own crystal (ferromagnetic bcc Fe, relaxed in each semilocal method on a dense mesh), or from the vacuum, to the lowest site found in a cell. Any electrons go to or from the middle of that method's gap. A real contact sets another Fermi level, and each eV higher adds the charge × 1 eV, so a negative energy needn't mean that the metal dissolves. A charge is the whole cell's, and needn't be the guest's oxidation state. Its images are corrected by Kumagai and Oba's scheme. Charges from −1 to +3 were tried. A learned potential relaxed over 100 starts in a cell, in its voids and its bonds, and at each charge r²SCAN relaxed the lowest few and some others. The guest replaces no atom, so a slow reaction with the film could end lower. A charge has values only if r²SCAN leaves no loose electron, hole or spin in the film in at least half of the cells, though the film's own bonds may take up or give a pair of electrons. A level under 0 or over the gap lies in a band. Two of the film's atoms count as bonded up to 0.33 Å over their covalent radii's sum, unless both are Si, Ge, B or P and they share two or more N, O or C neighbours. A bond is listed as broken or made only if their distance also changes by over 0.5 Å, and a metal's contacts with metals, Si or Ge aren't listed.", "stablest_charge_at_mid-gap": {"r²SCAN": "0", "r²SCAN+rVV10": "0", "PBEsol": "0", "HSE06": "0", "DD-PBE0": "0"}, "its_mean_energy_of_solution_eV": {"from_its_crystal": {"r²SCAN": 2.06, "r²SCAN+rVV10": 2.03, "PBEsol": 2.87}, "from_the_free_atom": {"r²SCAN": -2.57, "r²SCAN+rVV10": -2.86, "PBEsol": -2.79, "HSE06": -2.0, "DD-PBE0": -1.97}}, "references'_moments_μB": {"the_free_atom": 4.0, "an_atom_of_its_crystal": {"r²SCAN": 2.6, "r²SCAN+rVV10": 2.6, "PBEsol": 2.1}}, "mean_charge_levels_over_the_valence_edge_eV": {"r²SCAN": {"+3/+2": -1.25, "+2/+1": 0.79, "+1/0": 1.26, "0/−1": 2.57}, "r²SCAN+rVV10": {"+3/+2": -1.24, "+2/+1": 0.78, "+1/0": 1.27, "0/−1": 2.57}, "PBEsol": {"+3/+2": -1.15, "+2/+1": 0.5, "+1/0": 1.53, "0/−1": 2.06}, "HSE06": {"+3/+2": -1.07, "+2/+1": 1.56, "+1/0": 1.69, "0/−1": 3.41}, "DD-PBE0": {"+3/+2": -0.61, "+2/0": 2.23, "0/−1": 4.14}}, "methods_agree_on": {"the_stablest_charge": true, "the_sign_from_its_crystal": true, "the_sign_from_the_free_atom": true}, "by_charge": {"−1": {"mean_from_its_crystal_eV": {"r²SCAN": 2.61, "r²SCAN+rVV10": 2.62, "PBEsol": 3.16}, "mean_from_the_free_atom_eV": {"r²SCAN": -2.02, "r²SCAN+rVV10": -2.26, "PBEsol": -2.49, "HSE06": -0.97, "DD-PBE0": -0.77}, "r²SCAN_lowest_sites": {"cell 1": {"from_its_crystal_eV": 2.94, "charge_correction_in_that_eV": 0.33, "film's_bonds_changed": {"broken": {"N–H": 1}}, "neighbours_Å": "H 1.63, N 1.86", "guest's_Bader_charge_e": 0.63, "cell's_moment_μB": 3.0, "guest's_Hirshfeld_moment_μB": 3.02, "highest_filled_level": {"over_the_film's_valence_edge_eV": 2.58, "share_on_the_guest": 0.87}, "lowest_empty_level": {"over_the_film's_valence_edge_eV": 4.57, "share_on_the_guest": 0.7}, "atoms_within_3.6_Å_of_the_guest_xyz": "H 1.15 -0.96 -0.65; N -1.29 1.21 0.57; Si -0.55 2.36 -0.56; H 2.12 1.22 0.94; H -1.41 -1.84 -1.38; H -1.93 -1.80 1.31; N 0.51 3.29 0.61; Si -2.20 1.78 1.89; H -2.04 -0.75 -2.62; H 1.95 0.10 2.89; H -3.48 0.35 -0.08; C -2.22 -1.70 -2.11; C 0.31 2.63 -2.33; Si 2.12 2.70 0.84"}, "cell 2": {"from_its_crystal_eV": 2.96, "charge_correction_in_that_eV": 0.29, "film's_bonds_changed": {"broken": {"N–H": 1}, "made": {"Si–H": 1}}, "neighbours_Å": "H 1.68, H 1.68, N 1.94, C 2.27", "guest's_Bader_charge_e": 0.75, "cell's_moment_μB": 3.0, "guest's_Hirshfeld_moment_μB": 2.75, "highest_filled_level": {"over_the_film's_valence_edge_eV": 2.71, "share_on_the_guest": 0.79}, "lowest_empty_level": {"over_the_film's_valence_edge_eV": 4.02, "share_on_the_guest": 0.53}, "atoms_within_3.6_Å_of_the_guest_xyz": "H -1.06 -0.70 1.09; H 1.31 -0.03 1.04; N 0.34 -0.75 -1.76; C 0.04 2.20 -0.59; Si -2.36 -0.48 0.07; H 1.74 -2.29 0.23; Si -1.76 1.94 -1.22; Si -1.11 -0.72 -2.65; Si 1.89 -1.37 -1.95; N -2.76 1.26 0.07; Si 1.76 2.09 -1.43; Si 3.00 -0.30 0.73; Si 0.07 2.99 1.11; C -2.45 -1.39 -1.57; C 2.61 -1.89 -0.30; N -1.14 2.27 2.11; C 2.97 1.47 -0.21; C -1.62 1.09 -2.95; H -2.27 -2.44 -1.33"}, "cell 3": {"from_its_crystal_eV": 3.01, "charge_correction_in_that_eV": 0.32, "film's_bonds_changed": {"broken": {"Si–C": 1, "C–H": 1}}, "neighbours_Å": "H 1.60, C 2.02, C 2.08", "guest's_Bader_charge_e": 0.66, "cell's_moment_μB": 3.0, "guest's_Hirshfeld_moment_μB": 2.8, "highest_filled_level": {"over_the_film's_valence_edge_eV": 2.35, "share_on_the_guest": 0.72}, "lowest_empty_level": {"over_the_film's_valence_edge_eV": 4.17, "share_on_the_guest": 0.67}, "atoms_within_3.6_Å_of_the_guest_xyz": "H -0.14 -0.85 -1.34; C -0.70 -0.21 1.89; C 1.17 1.67 -0.43; Si -1.90 -0.50 -1.11; H 0.29 -0.45 2.31; H 1.63 1.86 0.56; Si -0.48 2.53 -0.39; C -1.88 1.45 -1.36; H 2.84 -0.58 0.42; Si -1.15 1.47 2.54; Si -1.74 -1.70 2.20; H -1.86 -2.65 1.06; C -0.99 2.98 1.44; N -3.38 -1.12 -0.32"}, "cell 4": {"from_its_crystal_eV": 1.53, "charge_correction_in_that_eV": 0.31, "film's_bonds_changed": {"broken": {"Si–C": 1, "C–H": 1}, "made": {"Si–H": 1}}, "neighbours_Å": "C 2.08, C 2.12, Si 2.47", "guest's_Bader_charge_e": 0.58, "cell's_moment_μB": 3.0, "guest's_Hirshfeld_moment_μB": 2.95, "highest_filled_level": {"over_the_film's_valence_edge_eV": 2.56, "share_on_the_guest": 0.78}, "lowest_empty_level": {"over_the_film's_valence_edge_eV": 4.57, "share_on_the_guest": 0.71}, "atoms_within_3.6_Å_of_the_guest_xyz": "C -1.78 0.65 0.85; C 2.07 0.23 -0.40; Si -0.42 1.59 1.84; H -0.06 -0.13 -2.65; H 0.46 0.68 2.62; Si 2.03 2.11 -0.18; C 0.62 2.88 0.81; C 0.73 0.45 -3.15; Si 2.36 0.06 -2.27; H 1.70 -1.65 2.47; Si 3.30 -0.63 0.73; H -1.67 2.32 -1.92; N -0.76 2.78 -1.96; Si -3.13 -0.53 1.45; Si -2.88 2.02 0.18; H 0.77 -3.07 -1.57"}}}, "0": {"mean_from_its_crystal_eV": {"r²SCAN": 2.06, "r²SCAN+rVV10": 2.03, "PBEsol": 2.87}, "mean_from_the_free_atom_eV": {"r²SCAN": -2.57, "r²SCAN+rVV10": -2.86, "PBEsol": -2.79, "HSE06": -2.0, "DD-PBE0": -1.97}, "r²SCAN_lowest_sites": {"cell 1": {"from_its_crystal_eV": 2.33, "film's_bonds_changed": {"broken": {"N–H": 1}}, "neighbours_Å": "H 1.59, N 1.92, N 2.24, N 2.38", "guest's_Bader_charge_e": 1.06, "cell's_moment_μB": 4.0, "guest's_Hirshfeld_moment_μB": 3.54, "highest_filled_level": {"over_the_film's_valence_edge_eV": 1.29, "share_on_the_guest": 0.86}, "lowest_empty_level": {"over_the_film's_valence_edge_eV": 2.92, "share_on_the_guest": 0.65}, "atoms_within_3.6_Å_of_the_guest_xyz": "H -0.46 1.31 0.77; N -1.09 -1.58 -0.15; N 2.02 -0.90 0.34; N 1.18 0.04 -2.07; H 2.58 -0.07 0.52; H -1.79 -0.02 2.08; Si 1.99 -1.40 -1.34; H -1.45 1.20 -2.32; Si -0.23 -3.04 0.09; Si -2.12 -1.62 -1.51; H -1.22 2.80 -0.49; Si -0.03 -0.38 -3.36; H -2.93 -0.41 -1.67; Si 2.18 -2.08 1.65; H 0.89 2.97 1.57; N -0.99 -1.75 -2.89; C 1.12 -3.09 -1.34"}, "cell 2": {"from_its_crystal_eV": 2.2, "film's_bonds_changed": {"broken": {"N–H": 1}}, "neighbours_Å": "H 1.62, N 1.89, H 2.15, N 2.17", "guest's_Bader_charge_e": 1.09, "cell's_moment_μB": 4.0, "guest's_Hirshfeld_moment_μB": 3.54, "highest_filled_level": {"over_the_film's_valence_edge_eV": 1.18, "share_on_the_guest": 0.86}, "lowest_empty_level": {"over_the_film's_valence_edge_eV": 2.92, "share_on_the_guest": 0.73}, "atoms_within_3.6_Å_of_the_guest_xyz": "H -0.06 -0.89 -1.35; N 0.32 1.87 -0.03; H -2.03 0.70 0.04; N 0.20 -0.55 2.09; H -0.70 -0.90 2.43; H -2.37 -0.69 1.10; H 2.54 -0.98 0.03; H 0.15 -2.74 -0.01; C -2.59 0.36 0.92; Si 1.29 -1.92 1.96; H -0.87 -2.65 1.40; Si -0.41 2.86 -1.18; C 0.11 -2.98 1.06; C 2.75 -1.17 1.09; H 2.82 1.10 -1.07; Si 1.29 2.76 1.07; Si 0.60 0.80 3.11; N 1.93 1.56 2.20"}, "cell 3": {"from_its_crystal_eV": 2.31, "film's_bonds_changed": {"broken": {"N–H": 1}}, "neighbours_Å": "H 1.63, N 1.97, N 2.17", "guest's_Bader_charge_e": 1.08, "cell's_moment_μB": 4.0, "guest's_Hirshfeld_moment_μB": 3.58, "highest_filled_level": {"over_the_film's_valence_edge_eV": 1.17, "share_on_the_guest": 0.85}, "lowest_empty_level": {"over_the_film's_valence_edge_eV": 2.93, "share_on_the_guest": 0.71}, "atoms_within_3.6_Å_of_the_guest_xyz": "H -1.14 0.49 -1.05; N -0.63 -0.27 1.84; N 1.81 -0.55 -1.05; H -1.01 -2.48 0.58; H 1.70 1.98 0.87; H 2.23 -0.03 1.79; Si -0.87 -1.95 1.97; Si 1.87 0.38 -2.55; H 0.10 3.26 -0.64; C 2.90 -0.82 1.44; H -0.92 -1.87 -2.68; Si -0.69 0.61 3.32; H -0.76 2.69 -2.04; N 2.04 1.96 -2.04; Si 3.46 -0.41 -0.26; Si 2.29 -2.27 -1.36; H -3.41 0.36 0.83"}, "cell 4": {"from_its_crystal_eV": 1.39, "film's_bonds_changed": {"broken": {"Si–C": 1, "C–H": 1}, "made": {"Si–H": 1}}, "neighbours_Å": "C 2.09, C 2.17, N 2.32, Si 2.55, C 2.66", "guest's_Bader_charge_e": 1.07, "cell's_moment_μB": 4.0, "guest's_Hirshfeld_moment_μB": 3.56, "highest_filled_level": {"over_the_film's_valence_edge_eV": 0.45, "share_on_the_guest": 0.83}, "lowest_empty_level": {"over_the_film's_valence_edge_eV": 1.9, "share_on_the_guest": 0.8}, "atoms_within_3.6_Å_of_the_guest_xyz": "C -1.69 0.15 1.23; C 2.15 -0.28 -0.09; N -0.56 1.81 -1.34; Si -0.37 1.03 2.30; C 0.73 2.25 1.21; H 0.10 -0.86 -2.52; H -1.56 1.65 -1.48; Si 2.20 1.58 0.18; H 0.51 0.04 2.97; C 0.88 -0.16 -2.88; Si -0.43 3.05 -0.05; Si 2.49 -0.52 -1.96; H 2.06 2.22 -1.16; Si -2.83 1.52 0.57; Si 0.12 1.54 -2.96; H -3.08 1.29 -0.89"}}}, "+1": {"mean_from_its_crystal_eV": {"r²SCAN": 2.81, "r²SCAN+rVV10": 2.74, "PBEsol": 3.09}, "mean_from_the_free_atom_eV": {"r²SCAN": -1.81, "r²SCAN+rVV10": -2.15, "PBEsol": -2.56, "HSE06": -1.3, "DD-PBE0": -1.22}, "r²SCAN_lowest_sites": {"cell 1": {"from_its_crystal_eV": 2.76, "charge_correction_in_that_eV": 0.3, "film's_bonds_changed": "none", "neighbours_Å": "H 1.66, N 2.24, N 2.25, C 2.33, Si 2.46, Si 2.54", "guest's_Bader_charge_e": 0.73, "cell's_moment_μB": 3.0, "guest's_Hirshfeld_moment_μB": 2.74, "highest_filled_level": {"over_the_film's_valence_edge_eV": 0.3, "share_on_the_guest": 0.81}, "lowest_empty_level": {"over_the_film's_valence_edge_eV": 2.15, "share_on_the_guest": 0.77}, "atoms_within_3.6_Å_of_the_guest_xyz": "H 0.00 1.66 0.10; N 2.18 -0.33 -0.41; N 0.24 -0.84 -2.07; Si -1.57 1.63 0.50; C -2.29 -0.25 0.31; H -0.12 -0.02 2.41; Si -1.35 -2.03 0.34; Si 1.45 -1.74 -1.15; H 2.27 0.37 -1.15; C 0.45 -2.72 0.05; H 1.02 -2.91 0.96; Si -1.18 -1.80 -2.51; N -1.52 2.05 2.16; H 2.24 -0.39 2.46; H 2.21 1.87 1.81; H -1.24 2.02 -2.53; Si -1.19 0.71 3.20; Si 3.46 0.06 0.72; H 0.96 1.46 -3.11"}, "cell 2": {"charge_correction_in_that_eV": 0.33, "film's_bonds_changed": {"broken": {"Si–C": 1}}, "neighbours_Å": "C 2.02, N 2.17, Si 2.29, N 2.33", "guest's_Bader_charge_e": 0.69, "cell's_moment_μB": 3.0, "guest's_Hirshfeld_moment_μB": 2.92, "highest_filled_level": {"over_the_film's_valence_edge_eV": 0.08, "share_on_the_guest": 0.8}, "lowest_empty_level": {"over_the_film's_valence_edge_eV": 1.97, "share_on_the_guest": 0.8}, "atoms_within_3.6_Å_of_the_guest_xyz": "C -1.51 0.42 -1.28; N 0.71 -1.90 0.76; Si -0.82 -2.13 -0.07; H 0.66 0.78 2.05; N 2.26 -0.24 -0.52; H -1.43 1.50 -1.45; Si -0.76 -0.71 -2.52; C 1.47 1.47 1.77; H 1.02 2.34 1.28; Si 2.31 -2.06 -0.09; Si 2.90 0.88 0.69; Si 2.33 0.26 -2.22; C -0.97 -2.48 -1.85; Si 0.84 -1.86 2.51; N -0.71 -1.24 2.95; C 1.07 -0.76 -3.03; N -2.06 -2.68 0.93; Si -3.35 -0.06 -1.28"}, "cell 3": {"from_its_crystal_eV": 3.01, "charge_correction_in_that_eV": 0.36, "film's_bonds_changed": "none", "neighbours_Å": "N 1.99, N 2.03", "guest's_Bader_charge_e": 0.75, "cell's_moment_μB": 3.0, "guest's_Hirshfeld_moment_μB": 2.96, "highest_filled_level": {"over_the_film's_valence_edge_eV": 0.57, "share_on_the_guest": 0.74}, "lowest_empty_level": {"over_the_film's_valence_edge_eV": 2.55, "share_on_the_guest": 0.81}, "atoms_within_3.6_Å_of_the_guest_xyz": "N 1.41 -0.39 -1.35; N -1.26 -0.04 1.59; H -2.11 0.29 1.13; H 1.28 2.11 0.55; H 2.01 0.16 1.56; H -1.52 -2.22 0.26; Si -1.36 -1.84 1.69; C 2.57 -0.67 1.14; Si 3.07 -0.25 -0.58; Si 1.67 -2.34 1.29; Si 1.45 0.55 -2.85; Si 1.88 -2.12 -1.67; N 1.37 -3.06 -0.32; Si -1.20 0.85 3.18; C 0.19 -2.52 2.45; H -0.32 3.40 -0.95; C 1.87 3.00 0.29; N 1.60 2.12 -2.35"}, "cell 4": {"from_its_crystal_eV": 2.58, "charge_correction_in_that_eV": 0.32, "film's_bonds_changed": "none", "neighbours_Å": "H 1.76, H 1.91, N 2.29, N 2.30, N 2.41", "guest's_Bader_charge_e": 0.81, "cell's_moment_μB": 3.0, "guest's_Hirshfeld_moment_μB": 2.8, "highest_filled_level": {"over_the_film's_valence_edge_eV": 0.69, "share_on_the_guest": 0.72}, "lowest_empty_level": {"over_the_film's_valence_edge_eV": 2.56, "share_on_the_guest": 0.65}, "atoms_within_3.6_Å_of_the_guest_xyz": "H 0.67 1.53 0.57; H -1.30 1.27 -0.59; H 0.90 0.97 -1.87; N -0.69 -1.45 1.63; N -1.76 -1.20 -0.87; N 1.56 -1.78 -0.44; Si -2.48 0.33 -0.17; Si 1.21 1.14 2.00; H 2.37 -1.53 0.11; Si -1.55 -2.43 0.40; C 1.87 0.55 -2.17; H 2.76 -0.30 0.92; C 2.25 -0.38 1.87; Si 1.00 -1.82 2.20; Si 1.90 -1.31 -2.08; Si -1.50 -0.26 2.78; H 2.64 1.02 -1.56; Si -1.30 -1.55 -2.59; C -2.84 0.66 1.74; C -0.02 0.81 3.31"}}}, "+2": {"mean_from_its_crystal_eV": {"r²SCAN": 4.04, "r²SCAN+rVV10": 3.93, "PBEsol": 4.35}, "mean_from_the_free_atom_eV": {"r²SCAN": -0.58, "r²SCAN+rVV10": -0.95, "PBEsol": -1.3, "HSE06": -0.49, "DD-PBE0": -0.53}, "r²SCAN_lowest_sites": {"cell 1": {"from_its_crystal_eV": 4.22, "charge_correction_in_that_eV": 1.24, "film's_bonds_changed": "none", "neighbours_Å": "N 2.01, N 2.12, N 2.21, N 2.32", "guest's_Bader_charge_e": 1.24, "cell's_moment_μB": 4.0, "guest's_Hirshfeld_moment_μB": 3.51, "highest_filled_level": {"over_the_film's_valence_edge_eV": -1.23, "share_on_the_guest": 0.86}, "lowest_empty_level": {"over_the_film's_valence_edge_eV": 0.27, "share_on_the_guest": 0.85}, "atoms_within_3.6_Å_of_the_guest_xyz": "N 0.78 -0.99 1.56; N 1.42 1.00 -1.21; N -2.01 -0.89 -0.12; N 1.23 -1.64 -1.10; H -0.26 1.60 1.88; Si 0.95 -2.44 0.41; H -2.65 -0.24 0.34; N -0.50 -0.31 -2.62; Si -2.07 -0.19 -1.83; Si 2.55 -0.41 -1.09; H -1.71 2.10 -0.80; H 1.89 1.87 -0.96; H 0.91 2.53 0.88; Si 0.57 1.08 -2.78; C 0.42 2.46 1.85; Si 0.36 -1.86 -2.64; C -2.45 1.59 -1.42; Si 2.42 -0.47 2.13; Si -2.12 -2.41 0.93; Si -0.18 -1.61 2.97; C 3.41 -0.56 0.54; C -0.64 -3.43 0.37"}, "cell 2": {"from_its_crystal_eV": 4.02, "charge_correction_in_that_eV": 1.23, "film's_bonds_changed": {"broken": {"Si–C": 1}, "made": {"Si–N": 1}}, "neighbours_Å": "C 1.97, N 2.15, N 2.21", "guest's_Bader_charge_e": 1.12, "cell's_moment_μB": 4.0, "guest's_Hirshfeld_moment_μB": 3.44, "highest_filled_level": {"over_the_film's_valence_edge_eV": -1.08, "share_on_the_guest": 0.83}, "lowest_empty_level": {"over_the_film's_valence_edge_eV": 0.58, "share_on_the_guest": 0.72}, "atoms_within_3.6_Å_of_the_guest_xyz": "C -1.11 1.33 0.93; N 0.56 -1.12 -1.75; N -1.69 -1.43 -0.03; H 1.91 1.42 -0.93; H 1.48 1.77 1.17; Si -0.59 -2.37 -1.07; H 0.42 -1.68 2.06; Si -1.89 1.83 -0.68; N -1.21 1.14 -2.16; Si 0.33 0.55 -2.66; Si 0.19 2.17 1.84; Si -1.94 -1.70 1.70; C 1.85 1.48 -2.02; C -0.42 -1.66 2.76; Si -2.82 1.02 1.59; Si -3.26 -0.82 -0.69; N 0.08 -3.50 0.08"}, "cell 3": {"from_its_crystal_eV": 3.93, "charge_correction_in_that_eV": 1.25, "film's_bonds_changed": {"broken": {"Si–N": 1}, "made": {"Si–N": 2}}, "neighbours_Å": "N 1.93, H 2.07, N 2.15, N 2.27, N 2.36", "guest's_Bader_charge_e": 1.22, "cell's_moment_μB": 4.0, "guest's_Hirshfeld_moment_μB": 3.48, "highest_filled_level": {"over_the_film's_valence_edge_eV": -0.79, "share_on_the_guest": 0.87}, "lowest_empty_level": {"over_the_film's_valence_edge_eV": 0.87, "share_on_the_guest": 0.8}, "atoms_within_3.6_Å_of_the_guest_xyz": "N 0.39 0.43 1.83; H 2.02 0.42 0.14; N -1.07 -1.80 -0.46; N 0.96 -0.76 -1.91; N -1.35 0.33 -1.91; Si 0.40 -2.30 -1.24; Si 1.93 1.01 1.54; H -1.38 -2.42 0.29; H 1.97 -0.68 -1.98; N -2.23 -0.41 1.79; Si -2.37 -0.99 -1.40; Si -1.03 0.64 2.71; H -1.85 1.19 -2.03; Si -0.09 0.10 -3.12; H 1.41 -2.82 -0.30; H -2.52 2.33 0.49; H 1.18 3.18 1.13"}, "cell 4": {"from_its_crystal_eV": 4.0, "charge_correction_in_that_eV": 1.26, "film's_bonds_changed": "none", "neighbours_Å": "H 1.83, N 2.14, N 2.15, N 2.20", "guest's_Bader_charge_e": 1.22, "cell's_moment_μB": 4.0, "guest's_Hirshfeld_moment_μB": 3.46, "highest_filled_level": {"over_the_film's_valence_edge_eV": -1.38, "share_on_the_guest": 0.79}, "lowest_empty_level": {"over_the_film's_valence_edge_eV": 0.09, "share_on_the_guest": 0.8}, "atoms_within_3.6_Å_of_the_guest_xyz": "H 0.42 1.66 0.65; N 1.46 -1.51 -0.42; N -1.81 -0.83 -0.79; N -0.83 -1.17 1.66; H -1.56 1.59 -0.47; H 0.74 1.25 -1.89; H 2.30 -1.32 0.12; Si 1.05 1.44 2.08; H 2.59 -0.02 0.95; C 2.05 -0.09 1.89; Si -1.72 -2.16 0.44; Si -2.73 0.66 -0.14; C 1.73 0.83 -2.14; Si 0.84 -1.56 2.26; Si 1.79 -1.04 -2.08; H 2.47 1.31 -1.50; Si -1.42 -1.25 -2.57; Si -1.67 0.03 2.82; Si 1.05 -3.19 0.05; N -0.68 -3.39 -0.13; C 0.39 -1.89 -2.88; C -0.19 1.10 3.34"}}}, "+3": {"mean_from_its_crystal_eV": {"r²SCAN": 7.31, "r²SCAN+rVV10": 7.15, "PBEsol": 7.27}, "mean_from_the_free_atom_eV": {"r²SCAN": 2.68, "r²SCAN+rVV10": 2.26, "PBEsol": 1.61, "HSE06": 2.96, "DD-PBE0": 3.04}, "r²SCAN_lowest_sites": {"cell 1": {"from_its_crystal_eV": 7.41, "charge_correction_in_that_eV": 2.4, "film's_bonds_changed": "none", "neighbours_Å": "N 2.00, N 2.11, N 2.20, N 2.32", "guest's_Bader_charge_e": 1.29, "cell's_moment_μB": 3.17, "guest's_Hirshfeld_moment_μB": 3.56, "highest_filled_level": {"over_the_film's_valence_edge_eV": -1.85, "share_on_the_guest": 0.86}, "atoms_within_3.6_Å_of_the_guest_xyz": "N 0.78 -0.99 1.56; N 1.42 1.00 -1.20; N -2.00 -0.89 -0.12; N 1.23 -1.63 -1.09; H -0.25 1.58 1.87; Si 0.95 -2.45 0.41; H -2.64 -0.24 0.35; N -0.50 -0.31 -2.61; Si -2.07 -0.19 -1.82; Si 2.56 -0.40 -1.09; H 1.88 1.87 -0.95; H -1.70 2.11 -0.79; H 0.91 2.55 0.88; Si 0.56 1.08 -2.78; C 0.42 2.46 1.85; Si 0.36 -1.86 -2.63; C -2.44 1.59 -1.41; Si 2.42 -0.47 2.13; Si -2.12 -2.41 0.93; Si -0.18 -1.61 2.97; C 3.41 -0.56 0.54; C -0.63 -3.43 0.37"}, "cell 2": {"from_its_crystal_eV": 7.12, "charge_correction_in_that_eV": 2.74, "film's_bonds_changed": {"broken": {"Si–C": 1}, "made": {"Si–N": 1}}, "neighbours_Å": "H 1.76, C 1.90, N 2.08, N 2.26", "guest's_Bader_charge_e": 1.16, "cell's_moment_μB": 3.0, "guest's_Hirshfeld_moment_μB": 2.86, "lowest_empty_level": {"over_the_film's_valence_edge_eV": -1.17, "share_on_the_guest": 0.3}, "atoms_within_3.6_Å_of_the_guest_xyz": "H 1.18 0.99 0.86; C -1.17 1.26 0.80; N -1.54 -1.38 -0.11; N 0.64 -1.16 -1.83; H 1.97 1.46 -1.11; Si 0.11 2.04 1.76; Si -0.49 -2.41 -1.17; H 0.47 -1.83 1.95; Si -1.90 1.76 -0.87; N -1.16 1.04 -2.29; Si 0.39 0.47 -2.77; Si -1.88 -1.80 1.59; C -0.37 -1.80 2.66; C 1.90 1.43 -2.20; Si -2.87 0.91 1.47; Si -3.21 -0.88 -0.82; N 0.17 -3.58 -0.06"}, "cell 3": {"from_its_crystal_eV": 7.36, "charge_correction_in_that_eV": 2.84, "film's_bonds_changed": {"broken": {"Si–N": 1}, "made": {"Si–N": 2}}, "neighbours_Å": "N 1.90, H 2.01, N 2.12, N 2.22, N 2.22", "guest's_Bader_charge_e": 1.51, "cell's_moment_μB": 5.0, "guest's_Hirshfeld_moment_μB": 3.89, "lowest_empty_level": {"over_the_film's_valence_edge_eV": -1.78, "share_on_the_guest": 0.78}, "atoms_within_3.6_Å_of_the_guest_xyz": "N 0.36 0.43 1.81; H 1.96 0.40 0.15; N -1.00 -1.83 -0.39; N 0.97 -0.81 -1.82; N -1.29 0.32 -1.77; Si 1.94 1.01 1.58; Si 0.43 -2.39 -1.22; H -1.32 -2.42 0.38; H 1.98 -0.73 -1.90; H -1.81 1.18 -1.91; Si -2.36 -1.01 -1.34; N -2.22 -0.44 1.81; Si -1.06 0.62 2.77; Si -0.07 0.08 -3.06; H 1.44 -2.87 -0.26; H -2.52 2.32 0.53; H 1.18 3.18 1.13"}, "cell 4": {"from_its_crystal_eV": 7.34, "charge_correction_in_that_eV": 2.52, "film's_bonds_changed": "none", "neighbours_Å": "H 1.84, N 2.12, N 2.13, N 2.15, H 2.23", "guest's_Bader_charge_e": 1.31, "cell's_moment_μB": 5.0, "guest's_Hirshfeld_moment_μB": 3.59, "highest_filled_level": {"over_the_film's_valence_edge_eV": -2.11, "share_on_the_guest": 0.5}, "atoms_within_3.6_Å_of_the_guest_xyz": "H 0.45 1.66 0.65; N -1.78 -0.83 -0.80; N 1.47 -1.48 -0.43; N -0.79 -1.14 1.64; H -1.51 1.57 -0.45; H 0.74 1.27 -1.89; H 2.30 -1.29 0.11; Si 1.10 1.46 2.08; Si -1.69 -2.16 0.43; Si -2.70 0.66 -0.14; H 2.64 -0.01 0.95; C 2.09 -0.08 1.88; Si 0.88 -1.54 2.25; C 1.73 0.85 -2.13; Si 1.81 -1.01 -2.09; H 2.46 1.34 -1.48; Si -1.40 -1.24 -2.59; Si -1.64 0.05 2.82; Si 1.07 -3.17 0.04; N -0.65 -3.38 -0.13; C 0.42 -1.88 -2.88; C -0.16 1.11 3.34; C -2.98 0.96 1.76"}}}}, "doubts": ["Some of these results are doubtful; see the notes after them."], "notes_on_the_results": {"doubts": ["At charge −1, the cells' sites rank quite differently in PBEsol than in r²SCAN, so the mean there is probably too high, and its levels unsure.", "At charge +1 in cell 4, the film ends 0.07 eV lower in r²SCAN once the guest is taken out again, and that gain isn't counted.", "At charge +2 in cell 4, the film ends 0.07 eV lower in r²SCAN once the guest is taken out again, and that gain isn't counted.", "At charge +3 in cell 1, in r²SCAN, r²SCAN+rVV10, PBEsol, HSE06 and DD-PBE0, a hole lies in the film, or in a new bond between its anions.", "At charge +3 in cell 1, the state in r²SCAN, r²SCAN+rVV10, PBEsol, HSE06 and DD-PBE0 has a moment of about 3 μB, but the structure was found with 5.", "At charge +3 in cell 1, the program questions the state or energy in HSE06 and DD-PBE0 (gap_may_close).", "At charge +3 in cell 4, in r²SCAN, r²SCAN+rVV10, HSE06 and DD-PBE0, a hole lies in the film, or in a new bond between its anions.", "At charge +3 in cell 4, in PBEsol, much of the spin lies in the film, away from the guest.", "At charge +3 in cell 4, the program questions the state or energy in HSE06 (gap_may_close).", "At charge +3 in cell 4, the film ends 0.07 eV lower in r²SCAN once the guest is taken out again, and that gain isn't counted.", "At charge +3, the cells' sites rank quite differently in HSE06 and DD-PBE0 than in r²SCAN, so the mean there is probably too high, and its levels unsure."]}, "run_times": ["the guest's starting places, by geometry alone, 4 runs: 14 to 18 s each on 4 vCPUs (AMD EPYC, AMD EPYC 9755).", "relaxations with a learned potential, and not DFT, 40 runs (141 atoms): 4 to 30 s each on one shared H100.", "relaxations at each charge, in r²SCAN at the searches' cutoff, in our DFT code, 4 runs (141 atoms): 400 to 443 s each on one H100.", "single points in r²SCAN, then r²SCAN+rVV10, then PBEsol, with the search for lower states, in our DFT code, 24 runs (140 to 141 atoms): 51 to 471 s each on 8 vCPUs (AMD EPYC, AMD EPYC 9755, Intel Xeon 6975P-C).", "single points in HSE06, then DD-PBE0, with the search for lower states, in our DFT code, 4 runs (140 atoms): 12 to 20 s each on one H200.", "single points in HSE06, then DD-PBE0, with the search for lower states, in our DFT code, 20 runs (141 atoms): 28 to 77 s each on one H100.", "relaxations of the film with the guest taken out, in r²SCAN at the searches' cutoff, in our DFT code, 4 runs (140 atoms): 289 to 452 s each on 4 vCPUs (AMD EPYC 9755).", "single points in r²SCAN, with the search for lower states, in our DFT code, 4 runs (140 atoms): 55 to 442 s each on 8 vCPUs (AMD EPYC 9755).", "the free atom in r²SCAN, in our DFT code (1 atoms): 56 s on 8 vCPUs (AMD EPYC).", "the free atom in r²SCAN+rVV10, in our DFT code (1 atoms): 90 s on 8 vCPUs (AMD EPYC).", "the free atom in PBEsol, in our DFT code (1 atoms): 75 s on 8 vCPUs (AMD EPYC).", "the free atom in HSE06, in our DFT code (1 atoms): 60 s on 8 vCPUs (AMD EPYC).", "the free atom in DD-PBE0, in our DFT code (1 atoms): 121 s on 8 vCPUs (AMD EPYC 9755).", "the guest's own crystal, relaxed in r²SCAN, in our DFT code (1 atoms): 8 s on 8 vCPUs (AMD EPYC).", "the guest's own crystal, relaxed in r²SCAN+rVV10, in our DFT code (1 atoms): 10 s on 8 vCPUs (AMD EPYC).", "the guest's own crystal, relaxed in PBEsol, in our DFT code (1 atoms): 7 s on 8 vCPUs (AMD EPYC)."]}